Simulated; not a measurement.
{"formula": "RbSc5Se8", "space_group": "C2/m", "property": "Bader charges", "method": {"name": "r²SCAN+rVV10, with Bader's analysis of the density", "program": "our DFT code", "known_error": "In our tests on over 100 crystals, our DFT code's and VASP's mean charges of an element differed by 0.01 e in the median, and by about 0.3 e at most, in perchlorates, where our DFT code's match a calculation with all the electrons."}, "notes": ["Sites are numbered by element in the order of the structure's list, and are given only where an element's atoms differ by 0.05 e or more.", "A Bader charge is not an oxidation state: in a salt it's usually smaller, and in an alloy it also counts how the atoms share the space.", "Our own script averages the atoms' charges, and gives any maximum of the density on a bond between two like atoms of a non-metal or metalloid to those atoms.", "The remaining notes are on the crystal's structure and ground state.", "The gap in r²SCAN+rVV10 is typically 20 to 30% too narrow, by our tests."], "values": {"mean_charges_e": {"Rb": 0.85, "Sc": 1.79, "Se": -1.23}, "charges_of_unlike_sites_e": {"Se1": -1.23, "Se2": -1.29, "Se3": -1.19, "Se4": -1.21}, "mean_basin_volumes_Å3": {"Rb": 29.8, "Sc": 10.7, "Se": 34.0}}, "structure": {"cell": {"a": 19.843, "b": 3.873, "c": 9.534, "beta": 104.23}, "sites": [["Rb", "2a", 0, 0, 0], ["Sc", "2d", 0, 0.5, 0.5], ["Sc", "4i", 0.156, 0, 0.4663], ["Sc", "4i", 0.2042, 0, 0.8441], ["Se", "4i", 0.0763, 0, 0.6577], ["Se", "4i", 0.2653, 0, 0.3452], ["Se", "4i", 0.3335, 0, 0.0037], ["Se", "4i", 0.4162, 0, 0.6858]], "relaxed_in": "r²SCAN+rVV10", "starting_structure": "a calculated one from the Alexandria database"}, "ground_state": {"method": "r²SCAN+rVV10", "program": "our DFT code", "energy_above_hull_meV_per_atom": 0, "magnetic_order": "none"}, "run_times": {"this_property": ["Our DFT code, r²SCAN+rVV10 single point with Bader charges (14 atoms, 120 k-points): 19 s on 16 vCPUs (Intel Xeon)."]}}